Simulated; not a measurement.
{"formula": "MgTl2Pb", "space_group": "P4/nmm", "property": "band gap", "method": {"name": "HSE06, without phonons or spin–orbit coupling", "program": "dft", "known_error": "In our tests HSE06 closed several narrow gaps, of up to 0.3 eV, and an optical one of 0.75 eV. A zero can also be false where the real crystal has a lower symmetry."}, "values": {"band_gap_eV": 0.0, "band_gap_with_spin_orbit_eV": null}, "structure": {"origin_choice": 2, "cell": {"a": 5.193, "c": 8.357}, "sites": [["Mg", "2a", 0.75, 0.25, 0], ["Tl", "2b", 0.75, 0.25, 0.5], ["Tl", "2c", 0.25, 0.25, 0.2239], ["Pb", "2c", 0.25, 0.25, 0.7878]], "relaxed_in": "r²SCAN", "starting_structure": "a calculated one from the Alexandria database"}, "ground_state": {"method": "r²SCAN", "program": "dft", "energy_above_hull_meV_per_atom": 28, "band_gap_eV": 0.0, "band_gap_with_spin_orbit_eV": 0.0, "magnetic_order": "none"}, "notes_on_the_results": {"notes": ["HSE06 with spin–orbit coupling wasn't run, since so plain a metal would have no gap with it either."]}, "run_times": {"this_property": ["HSE06 single point with band energies (8 atoms, 64 k-points, bands at 8 k-points): 31 s on 16 vCPUs (Intel Xeon)."]}}